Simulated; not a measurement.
{"formula": "ZnSO4·7H2O", "space_group": "P2_12_12_1", "property": "relaxed structure and ground state", "method": {"name": "revPBE", "program": "dft", "in_general": "The crystal is relaxed with density functional theory in a plane-wave PAW code, using revPBE, a GGA functional, with spin. DFT starts from a learned potential's guess (PET-MAD or PET-OMat) where that lies near the starting structure, and from the starting structure too where the guess goes far. A few collinear magnetic orders are tried wherever a moment survives, and the relaxation keeps the starting symmetry unless such an order lowers it. All this is at 0 K, for perfectly ordered crystals, without zero-point energy, spin–orbit coupling, a Hubbard U or long-range dispersion forces."}, "structure": {"cell": {"a": 6.93, "b": 12.178, "c": 12.682}, "sites": [["Zn", "4a", 0.038, 0.0802, 0.3879], ["H", "4a", -0.0186, 0.5167, 0.3774], ["H", "4a", 0.0269, 0.8953, 0.5172], ["H", "4a", 0.0347, 0.6348, 0.8992], ["H", "4a", 0.0372, 0.5635, 0.4885], ["H", "4a", 0.1026, 0.2658, 0.2761], ["H", "4a", 0.1255, 0.7638, 0.2026], ["H", "4a", 0.1099, 0.9062, -0.0077], ["H", "4a", 0.2274, 0.5848, 0.9477], ["H", "4a", 0.1785, 0.7834, 0.9647], ["H", "4a", 0.2003, 0.8807, 0.4376], ["H", "4a", 0.1941, 0.4207, 0.7233], ["H", "4a", 0.2002, 0.9194, 0.7238], ["H", "4a", 0.2404, 0.5432, 0.6855], ["H", "4a", 0.2561, 0.9558, 0.2431], ["S", "4a", 0.0055, 0.2181, 0.8165], ["O", "4a", 0.001, 0.2397, 0.3249], ["O", "4a", 0.0116, 0.3417, 0.8197], ["O", "4a", 0.0491, 0.4981, 0.4433], ["O", "4a", 0.0719, 0.1718, 0.9195], ["O", "4a", 0.0743, 0.9185, 0.4481], ["O", "4a", 0.114, 0.6315, 0.9634], ["O", "4a", 0.1368, 0.1774, 0.7286], ["O", "4a", 0.1965, 0.68, 0.7061], ["O", "4a", 0.1932, 0.0291, 0.241], ["O", "4a", 0.2035, 0.8616, 0.9515], ["O", "4a", 0.2334, 0.5359, 0.1715]], "relaxed_in": "revPBE", "starting_structure": "a measured one from the Crystallography Open Database", "before_relaxation": {"space_group": "P2_12_12_1", "cell": {"a": 6.772, "b": 11.728, "c": 11.973}, "sites": [["Zn", "4a", 0.0399, 0.0777, 0.3939], ["H", "4a", 0.015, 0.518, 0.374], ["H", "4a", 0.026, 0.885, 0.496], ["H", "4a", 0.038, 0.631, 0.903], ["H", "4a", 0.06, 0.568, 0.475], ["H", "4a", 0.085, 0.254, 0.271], ["H", "4a", 0.092, 0.754, 0.193], ["H", "4a", 0.122, 0.904, 0.005], ["H", "4a", 0.176, 0.585, 0.945], ["H", "4a", 0.186, 0.81, 0.965], ["H", "4a", 0.197, 0.871, 0.432], ["H", "4a", 0.21, 0.436, 0.714], ["H", "4a", 0.216, 0.912, 0.724], ["H", "4a", 0.238, 0.542, 0.695], ["H", "4a", 0.246, 0.964, 0.25], ["S", "4a", 0.0092, 0.2266, 0.817], ["O", "4a", 0.0047, 0.2392, 0.3293], ["O", "4a", 0.0171, 0.3511, 0.814], ["O", "4a", 0.0657, 0.5097, 0.4376], ["O", "4a", 0.0737, 0.1851, 0.9247], ["O", "4a", 0.0737, 0.9147, 0.4512], ["O", "4a", 0.1091, 0.627, 0.96], ["O", "4a", 0.1369, 0.1803, 0.7287], ["O", "4a", 0.1924, 0.6886, 0.7047], ["O", "4a", 0.1939, 0.0288, 0.2485], ["O", "4a", 0.2032, 0.8642, 0.964], ["O", "4a", 0.2269, 0.5318, 0.1726]]}}, "values": {"volume_Å3_per_atom": 9.91, "density_g_per_cm3": 1.78, "formation_energy_eV_per_atom": -1.004, "band_gap_eV": 4.56, "least_direct_gap_eV": 4.58, "magnetic_order": "none"}, "measured": ["The calculation began from the structure of COD 9017540 (Anderson et al., Mineralogical Magazine, 2005)."], "notes_on_the_results": {"notes": ["Relaxed ZnSO₄·7H₂O: space group P2_12_12_1, 108 atoms in the primitive cell, 9.91 Å³ per atom, 1.78 g/cm³", "Neighbours: Zn has 6 O at 2.09 to 2.25 Å [ZnO₆ octahedron, angles 86 to 94°]. H1, H4, H5, H6, H7, H8, H9, H12 and H14 have 1 O at 0.98 to 0.99 Å, and face 1 O at 1.77 to 1.93 Å (O–H···O 161 to 174°). H2, H3 and H11 have 1 O at 0.98 Å, and face 1 O at 2.01 to 2.19 Å (O–H···O 167 to 172°). H10 and H13 have 1 O at 1.00 Å, and face 1 O at 1.71 to 1.72 Å (O–H···O 174 to 178°). S has 4 O (2 at 1.50, 1 at 1.51 and 1 at 1.52 Å). O1, O5, O6, O9, O10 and O11 have 2 H at 0.98 to 1.00 Å (104 to 109° apart) and 1 Zn at 2.09 to 2.25 Å. O2, O4, O7 and O8 have 1 S at 1.50 to 1.52 Å. O3 has 2 H at 0.98 Å (106° apart).", "The strongest bonds, judged by their lengths, form separate ZnO₆H₁₂, SO₄ and H₂O groups, and the shortest contact between those is H–O at 1.71 Å. Between atoms other than H it is O–O at 2.71 Å.", "DFT ends in this structure both from the starting structure and from a learned potential's guess.", "Formation energy: −1.004 eV per atom, from hcp Zn (space group P6_3/mmc), H₂ molecules, orthorhombic S₈ (space group Fddd) and O₂ molecules.", "Magnetism: no moments survive from a start with parallel spins.", "Band gap (revPBE): 4.56 eV, indirect, from the zone-boundary point k = (0.5, 0, 0.5) to Γ. The least direct gap is 4.58 eV, at Γ. Here k is in the reciprocal axes of the conventional cell."]}, "run_times": {"this_calculation": ["The learned potential PET-MAD, first guess at the structure, which DFT may not use (108 atoms): 69 s on 4 vCPUs (Intel Xeon).", "revPBE single point, 2 runs (108 atoms, 12 k-points, spin-polarised): 25 to 47 s each on 16 vCPUs (Intel Xeon).", "revPBE relaxation, 4 runs (108 atoms): from 18 s (8 k-points, 2 steps) to 44 s (12 k-points, 10 steps) on 16 vCPUs, summing to 2.2 min.", "revPBE single point with band energies, 2 runs (108 atoms, 8 k-points): 22 s (bands at 16 k-points) and 50 s (bands at 47 k-points) on 16 vCPUs (AMD EPYC).", "Together these used 78 vCPU-minutes."]}}